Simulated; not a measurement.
{"material": "amorphous B₁O₁.₀₉N₀.₂₇ on Ge", "family": "amorphous insulators on silicon, germanium and other cubic channels", "design": {"channel": "Ge", "host": "B", "guest": null, "share": 0.2, "nitrogen": 0.2}, "what": "one periodic stack of amorphous B₁O₁.₀₉N₀.₂₇ and Ge(001), with two interfaces", "formula": "B70Ge88N22O88", "method": "A stack is periodic, with two abrupt interfaces on Ge(001), and has no native oxide, interlayer, hydrogen or fixed charge. The insulator has just enough extra anions to take the electrons of the faces' cut bonds. The insulator was melted and quenched between the faces by the learned potential PET-MAD, with every mass set to 25 u, under restraints that keep the channel whole, its back bonds free of anions, the anions apart and the film unpolarised. Then r²SCAN relaxed it for up to about eight steps at one k-point, with the channel's inner planes held, and lined up the two sides by the potentials at their atoms. The insulator's edges are medians over 6 cells of the glass alone, which PET-MAD quenched and r²SCAN relaxed. They are from PBE0 with 1/ε∞ of exact exchange, in one snapshot of PET-MAD's zero-point and 300 K vibrations. The channel's edges are HSE06's at r²SCAN's lattice, with the valence edge raised as spin–orbit coupling raises r²SCAN's. The code is our DFT code, but for the channel's lattice and spin–orbit shift and the glass's ε∞, which are VASP's.", "check_against_measurements": {"summary": "This method failed its check, against internal photoemission from one group on 12 channels and photoemission from seven groups on silicon. Between channels, a change in the insulator's conduction edge over the channel's valence edge was 0.68 eV off (root mean square), where 0.5 was allowed and predicting no change gives 0.70. A change of insulator was 0.69 eV off for electrons, against 0.64, and 0.87 for holes, against 0.92. Without silica, both were about twice as far off as predicting no change. Against internal photoemission, the conduction edges of insulators other than silica lay 0.5 eV too low on silicon, on average, and 0.5 eV too high on germanium. Barriers for holes were 0.7 eV too high on average, and Al₂O₃'s and HfO₂'s on silicon 0.9 to 2.3 eV too high. Nine of the alloy channels weren't compared, SiGe among them. The channel's gap, which the barrier for electrons subtracts, is unchecked, as are the density, the permittivity and the bonds.", "properties": {}}, "caveats": ["The potential feels no long-range field, and it sets where the ions near the interface end up, and so the interface's dipole. Melting eight pairs again in r²SCAN moved their mean barriers by up to 0.7 eV, and the standard errors leave that out.", "A stack has a gap if r²SCAN gives it over 0.3 eV at its one k-point. The others are averaged in, and the mean is unsound if they are the majority.", "By our own rule, a cell is partly crystallised if its cations' strongest Bragg peak is over half a perfect crystal's. Glassy ones have 0.15 to 0.4 of it, and some lie between.", "The hybrid's gaps of these glasses can miss those of real films by about 2 eV either way. Silica's is 9.9 eV against a measured 8.9 (Afanas'ev and Stesmans, 2000)."], "this_stack": {"electron_barrier_ev": null, "hole_barrier_ev": null, "r2scan_gap_at_one_k_point_ev": 0.253}, "mean_of_all_stacks": {"electron_barrier_ev": null, "hole_barrier_ev": null, "percent_with_a_gap": 10.0}, "partly_crystallised": false, "strongest_bragg_peak_of_the_cations": 0.138, "mean_atom_of_the_channel_faces": {"bonds_to_insulator_anions": 1.812, "bonds_to_insulator_cations": 0.0, "bonds_along_the_face": 0.125, "share_with_under_four_bonds": 0.125}, "largest_force_left_ev_angstrom": 0.237, "quench_ps": 13.8, "structure_from_learned_potential": {"lattice_angstrom": [[11.361, 0.0, 0.0], [0.0, 11.361, 0.0], [0.0, 0.0, 34.688]], "sites_fractional": [["Ge", 0.973, 0.9613, 0.4058], ["Ge", 0.2736, 0.2708, 0.4045], ["Ge", 0.0478, 0.5416, 0.4054], ["Ge", 0.2102, 0.7016, 0.4128], ["Ge", 0.5226, 0.0142, 0.4185], ["Ge", 0.7394, 0.2223, 0.4077], ["Ge", 0.4802, 0.4817, 0.4104], ["Ge", 0.7723, 0.7713, 0.4026], ["Ge", 0.1291, 0.3811, 0.3663], ["Ge", 0.388, 0.1205, 0.3699], ["Ge", 0.1297, 0.8637, 0.3686], ["Ge", 0.3713, 0.6253, 0.37], ["Ge", 0.627, 0.3733, 0.3705], ["Ge", 0.8765, 0.1147, 0.3657], ["Ge", 0.6224, 0.8837, 0.368], ["Ge", 0.884, 0.625, 0.3666], ["Ge", 0.0004, 0.2508, 0.3285], ["Ge", 0.2531, 0.0005, 0.3298], ["Ge", 0.0033, 0.7504, 0.3258], ["Ge", 0.2538, 0.5028, 0.3261], ["Ge", 0.5026, 0.2511, 0.328], ["Ge", 0.7476, 0.9991, 0.3257], ["Ge", 0.4993, 0.7515, 0.3294], ["Ge", 0.7514, 0.4984, 0.329], ["Ge", 0.125, 0.125, 0.2866], ["Ge", 0.375, 0.375, 0.2866], ["Ge", 0.125, 0.625, 0.2866], ["Ge", 0.375, 0.875, 0.2866], ["Ge", 0.625, 0.125, 0.2866], ["Ge", 0.875, 0.375, 0.2866], ["Ge", 0.625, 0.625, 0.2866], ["Ge", 0.875, 0.875, 0.2866], ["Ge", 0.0, 0.0, 0.2456], ["Ge", 0.25, 0.25, 0.2456], ["Ge", 0.0, 0.5, 0.2456], ["Ge", 0.25, 0.75, 0.2456], ["Ge", 0.5, 0.0, 0.2456], ["Ge", 0.75, 0.25, 0.2456], ["Ge", 0.5, 0.5, 0.2456], ["Ge", 0.75, 0.75, 0.2456], ["Ge", 0.125, 0.375, 0.2047], ["Ge", 0.375, 0.125, 0.2047], ["Ge", 0.125, 0.875, 0.2047], ["Ge", 0.375, 0.625, 0.2047], ["Ge", 0.625, 0.375, 0.2047], ["Ge", 0.875, 0.125, 0.2047], ["Ge", 0.625, 0.875, 0.2047], ["Ge", 0.875, 0.625, 0.2047], ["Ge", 0.0, 0.25, 0.1638], ["Ge", 0.25, 0.0, 0.1638], ["Ge", 0.0, 0.75, 0.1638], ["Ge", 0.25, 0.5, 0.1638], ["Ge", 0.5, 0.25, 0.1638], ["Ge", 0.75, 0.0, 0.1638], ["Ge", 0.5, 0.75, 0.1638], ["Ge", 0.75, 0.5, 0.1638], ["Ge", 0.125, 0.125, 0.1228], ["Ge", 0.375, 0.375, 0.1228], ["Ge", 0.125, 0.625, 0.1228], ["Ge", 0.375, 0.875, 0.1228], ["Ge", 0.625, 0.125, 0.1228], ["Ge", 0.875, 0.375, 0.1228], ["Ge", 0.625, 0.625, 0.1228], ["Ge", 0.875, 0.875, 0.1228], ["Ge", 0.0075, 0.9934, 0.0803], ["Ge", 0.2508, 0.2489, 0.0809], ["Ge", 0.9995, 0.499, 0.0811], ["Ge", 0.2539, 0.7471, 0.0807], ["Ge", 0.4996, 0.0015, 0.0814], ["Ge", 0.7557, 0.2447, 0.0838], ["Ge", 0.5083, 0.4966, 0.0805], ["Ge", 0.7492, 0.747, 0.08], ["Ge", 0.1244, 0.3724, 0.0409], ["Ge", 0.3773, 0.126, 0.0391], ["Ge", 0.1279, 0.8629, 0.0371], ["Ge", 0.3898, 0.6322, 0.04], ["Ge", 0.6349, 0.362, 0.0422], ["Ge", 0.8865, 0.1287, 0.043], ["Ge", 0.6279, 0.8815, 0.0411], ["Ge", 0.8751, 0.6193, 0.0388], ["Ge", 0.9853, 0.265, 0.998], ["Ge", 0.267, 0.9856, 0.9986], ["Ge", 0.9851, 0.7488, 0.9948], ["Ge", 0.2599, 0.4981, 0.0059], ["Ge", 0.5283, 0.2261, 0.9974], ["Ge", 0.7552, 0.0121, 0.0045], ["Ge", 0.5065, 0.7695, 0.9943], ["Ge", 0.7754, 0.4671, 0.9992], ["O", 0.6526, 0.6843, 0.4888], ["O", 0.1007, 0.8535, 0.8861], ["N", 0.5204, 0.3253, 0.9536], ["B", 0.0869, 0.3293, 0.7075], ["O", 0.0392, 0.7428, 0.628], ["B", 0.1479, 0.447, 0.8899], ["N", 0.9193, 0.0082, 0.8007], ["B", 0.685, 0.515, 0.634], ["O", 0.445, 0.9251, 0.8881], ["N", 0.4889, 0.2202, 0.7096], ["O", 0.7731, 0.2059, 0.5072], ["B", 0.3827, 0.5218, 0.6107], ["N", 0.4757, 0.1303, 0.8636], ["B", 0.0511, 0.3239, 0.5127], ["O", 0.6095, 0.5583, 0.6067], ["N", 0.7988, 0.4722, 0.6205], ["O", 0.3626, 0.8022, 0.576], ["B", 0.4772, 0.4101, 0.5547], ["O", 0.8904, 0.5135, 0.8902], ["O", 0.3221, 0.1544, 0.5234], ["B", 0.3107, 0.8768, 0.7545], ["B", 0.6933, 0.742, 0.7158], ["B", 0.0583, 0.4254, 0.6415], ["B", 0.5116, 0.2421, 0.6689], ["B", 0.7763, 0.7421, 0.8281], ["O", 0.9634, 0.6258, 0.4923], ["O", 0.1532, 0.276, 0.5265], ["O", 0.0816, 0.5433, 0.6362], ["B", 0.6935, 0.5233, 0.7079], ["B", 0.8071, 0.8914, 0.516], ["B", 0.7127, 0.4126, 0.7658], ["O", 0.4174, 0.271, 0.6474], ["O", 0.7241, 0.0713, 0.6411], ["B", 0.978, 0.742, 0.5022], ["B", 0.1138, 0.6043, 0.9464], ["O", 0.4719, 0.5356, 0.9544], ["B", 0.8203, 0.8813, 0.9495], ["B", 0.888, 0.6168, 0.8707], ["B", 0.8623, 0.1157, 0.7906], ["N", 0.4121, 0.5359, 0.8521], ["B", 0.5026, 0.0329, 0.8886], ["O", 0.0191, 0.6774, 0.949], ["B", 0.5282, 0.2483, 0.8589], ["O", 0.6225, 0.2481, 0.6538], ["O", 0.1475, 0.0874, 0.4948], ["B", 0.8377, 0.8739, 0.8823], ["O", 0.3304, 0.9938, 0.7591], ["B", 0.4129, 0.296, 0.6087], ["B", 0.7886, 0.9954, 0.622], ["O", 0.484, 0.7037, 0.8322], ["O", 0.8145, 0.8165, 0.9151], ["O", 0.8395, 0.0081, 0.5117], ["O", 0.5668, 0.485, 0.5438], ["O", 0.3204, 0.1297, 0.8125], ["O", 0.6977, 0.4181, 0.7264], ["O", 0.0841, 0.7954, 0.4995], ["O", 0.1106, 0.3676, 0.6708], ["N", 0.9235, 0.9679, 0.8752], ["N", 0.2444, 0.6929, 0.5302], ["B", 0.4672, 0.8275, 0.5601], ["O", 0.3233, 0.8205, 0.72], ["B", 0.4031, 0.8286, 0.6906], ["O", 0.1425, 0.5417, 0.9141], ["B", 0.704, 0.2484, 0.816], ["N", 0.7587, 0.9903, 0.9522], ["O", 0.5195, 0.741, 0.5375], ["O", 0.7579, 0.7221, 0.7895], ["O", 0.9045, 0.1825, 0.7606], ["O", 0.177, 0.095, 0.9756], ["B", 0.761, 0.0951, 0.5214], ["O", 0.2791, 0.8054, 0.7844], ["O", 0.8798, 0.7994, 0.5135], ["B", 0.2066, 0.1721, 0.5153], ["O", 0.634, 0.125, 0.4277], ["B", 0.0807, 0.7571, 0.8632], ["B", 0.8824, 0.9497, 0.8358], ["B", 0.4347, 0.658, 0.8663], ["N", 0.6833, 0.8684, 0.5242], ["O", 0.4244, 0.5867, 0.7141], ["O", 0.262, 0.5388, 0.7555], ["O", 0.0508, 0.3815, 0.88], ["N", 0.8786, 0.8572, 0.9843], ["B", 0.6202, 0.7612, 0.5168], ["B", 0.7465, 0.6198, 0.7699], ["B", 0.5316, 0.1259, 0.7338], ["O", 0.6792, 0.6554, 0.4223], ["O", 0.9705, 0.2557, 0.4941], ["O", 0.6101, 0.0456, 0.7202], ["B", 0.5891, 0.5664, 0.9602], ["O", 0.3856, 0.5316, 0.6502], ["O", 0.5189, 0.9361, 0.564], ["B", 0.3893, 0.2264, 0.5454], ["N", 0.6246, 0.1103, 0.9826], ["O", 0.6162, 0.6756, 0.9733], ["B", 0.7212, 0.1933, 0.6424], ["B", 0.0196, 0.6271, 0.6171], ["O", 0.0904, 0.0345, 0.9167], ["O", 0.4593, 0.5655, 0.7794], ["N", 0.6567, 0.8417, 0.706], ["O", 0.4211, 0.7173, 0.8997], ["N", 0.7244, 0.6299, 0.7284], ["B", 0.6213, 0.6283, 0.4559], ["O", 0.1647, 0.734, 0.8353], ["O", 0.0248, 0.4728, 0.4505], ["O", 0.536, 0.542, 0.454], ["B", 0.038, 0.9552, 0.8931], ["B", 0.4026, 0.6183, 0.6765], ["B", 0.3107, 0.6955, 0.5639], ["B", 0.6385, 0.3651, 0.9426], ["B", 0.7407, 0.2973, 0.8828], ["O", 0.8394, 0.9231, 0.602], ["O", 0.2508, 0.4079, 0.8742], ["B", 0.5812, 0.9386, 0.7039], ["N", 0.4183, 0.3095, 0.8473], ["O", 0.7698, 0.1491, 0.8133], ["O", 0.8277, 0.2804, 0.4455], ["B", 0.3844, 0.1855, 0.8409], ["O", 0.8884, 0.3747, 0.9804], ["O", 0.1059, 0.4074, 0.7376], ["O", 0.329, 0.3953, 0.9739], ["O", 0.7502, 0.5097, 0.7859], ["B", 0.134, 0.1159, 0.4571], ["N", 0.873, 0.8628, 0.4282], ["B", 0.3943, 0.284, 0.7239], ["B", 0.0086, 0.1517, 0.7429], ["O", 0.8178, 0.2531, 0.6308], ["O", 0.0138, 0.1975, 0.9525], ["O", 0.0583, 0.0591, 0.4337], ["B", 0.8368, 0.55, 0.588], ["O", 0.448, 0.3211, 0.5299], ["O", 0.6535, 0.5285, 0.6711], ["B", 0.4532, 0.5937, 0.8172], ["N", 0.3064, 0.3414, 0.7351], ["B", 0.1937, 0.7375, 0.4969], ["B", 0.4437, 0.8305, 0.9131], ["B", 0.6417, 0.5378, 0.5686], ["B", 0.0078, 0.5172, 0.4871], ["O", 0.9819, 0.3662, 0.6177], ["N", 0.6526, 0.2779, 0.8536], ["O", 0.3291, 0.599, 0.587], ["O", 0.7565, 0.5653, 0.5588], ["O", 0.786, 0.6463, 0.8523], ["B", 0.3603, 0.42, 0.8583], ["O", 0.0313, 0.4427, 0.5172], ["O", 0.6859, 0.3102, 0.7828], ["O", 0.4574, 0.8481, 0.9521], ["B", 0.0305, 0.9825, 0.7832], ["N", 0.4245, 0.4122, 0.593], ["O", 0.9406, 0.6081, 0.588], ["O", 0.0899, 0.8874, 0.7969], ["B", 0.6519, 0.0533, 0.9463], ["O", 0.4119, 0.7346, 0.666], ["O", 0.4711, 0.9278, 0.6871], ["N", 0.7956, 0.857, 0.8429], ["O", 0.3724, 0.3767, 0.4253], ["O", 0.8564, 0.3144, 0.8725], ["B", 0.8629, 0.3628, 0.6241], ["O", 0.5939, 0.0522, 0.9126], ["O", 0.0707, 0.0539, 0.754], ["O", 0.1863, 0.6044, 0.978], ["B", 0.6219, 0.9592, 0.5451], ["B", 0.4381, 0.4192, 0.9597], ["O", 0.9629, 0.8738, 0.6813], ["O", 0.2023, 0.2099, 0.4447], ["B", 0.9979, 0.8123, 0.6549], ["B", 0.8568, 0.2471, 0.4822], ["O", 0.398, 0.2034, 0.5842], ["O", 0.0478, 0.218, 0.7127], ["N", 0.2528, 0.7241, 0.4606], ["B", 0.3795, 0.5646, 0.7496], ["O", 0.6642, 0.0727, 0.5442], ["N", 0.68, 0.4804, 0.9556], ["B", 0.0923, 0.1072, 0.948], ["B", 0.9328, 0.4034, 0.8823], ["O", 0.9857, 0.6861, 0.8653], ["B", 0.3776, 0.0798, 0.7817], ["B", 0.1795, 0.8113, 0.8057], ["O", 0.4864, 0.1222, 0.7709], ["B", 0.2234, 0.4301, 0.7436], ["O", 0.71, 0.2973, 0.9208]]}, "structure_after_r2scan": {"lattice_angstrom": [[11.361, 0.0, 0.0], [0.0, 11.361, 0.0], [0.0, 0.0, 34.688]], "sites_fractional": [["Ge", 0.9723, 0.9692, 0.4094], ["Ge", 0.275, 0.2702, 0.4079], ["Ge", 0.0475, 0.5515, 0.4065], ["Ge", 0.2088, 0.7082, 0.4126], ["Ge", 0.5237, 0.018, 0.4275], ["Ge", 0.7362, 0.2261, 0.4074], ["Ge", 0.4775, 0.4841, 0.4109], ["Ge", 0.7713, 0.7781, 0.4039], ["Ge", 0.1264, 0.3814, 0.3688], ["Ge", 0.3912, 0.1164, 0.3714], ["Ge", 0.124, 0.8716, 0.3689], ["Ge", 0.3694, 0.6282, 0.37], ["Ge", 0.6237, 0.3752, 0.3704], ["Ge", 0.8747, 0.1172, 0.3665], ["Ge", 0.6116, 0.8942, 0.3691], ["Ge", 0.8821, 0.6268, 0.3666], ["Ge", 0.0009, 0.2507, 0.3289], ["Ge", 0.2542, 0.0019, 0.33], ["Ge", 0.0027, 0.7513, 0.3263], ["Ge", 0.2519, 0.501, 0.3272], ["Ge", 0.5005, 0.2493, 0.3285], ["Ge", 0.747, 0.9981, 0.3267], ["Ge", 0.5008, 0.7525, 0.3294], ["Ge", 0.7499, 0.4996, 0.329], ["Ge", 0.125, 0.125, 0.2866], ["Ge", 0.375, 0.375, 0.2866], ["Ge", 0.125, 0.625, 0.2866], ["Ge", 0.375, 0.875, 0.2866], ["Ge", 0.625, 0.125, 0.2866], ["Ge", 0.875, 0.375, 0.2866], ["Ge", 0.625, 0.625, 0.2866], ["Ge", 0.875, 0.875, 0.2866], ["Ge", 0.0, 0.0, 0.2456], ["Ge", 0.25, 0.25, 0.2456], ["Ge", 0.0, 0.5, 0.2456], ["Ge", 0.25, 0.75, 0.2456], ["Ge", 0.5, 0.0, 0.2456], ["Ge", 0.75, 0.25, 0.2456], ["Ge", 0.5, 0.5, 0.2456], ["Ge", 0.75, 0.75, 0.2456], ["Ge", 0.125, 0.375, 0.2047], ["Ge", 0.375, 0.125, 0.2047], ["Ge", 0.125, 0.875, 0.2047], ["Ge", 0.375, 0.625, 0.2047], ["Ge", 0.625, 0.375, 0.2047], ["Ge", 0.875, 0.125, 0.2047], ["Ge", 0.625, 0.875, 0.2047], ["Ge", 0.875, 0.625, 0.2047], ["Ge", 0.0, 0.25, 0.1638], ["Ge", 0.25, 0.0, 0.1638], ["Ge", 0.0, 0.75, 0.1638], ["Ge", 0.25, 0.5, 0.1638], ["Ge", 0.5, 0.25, 0.1638], ["Ge", 0.75, 0.0, 0.1638], ["Ge", 0.5, 0.75, 0.1638], ["Ge", 0.75, 0.5, 0.1638], ["Ge", 0.125, 0.125, 0.1228], ["Ge", 0.375, 0.375, 0.1228], ["Ge", 0.125, 0.625, 0.1228], ["Ge", 0.375, 0.875, 0.1228], ["Ge", 0.625, 0.125, 0.1228], ["Ge", 0.875, 0.375, 0.1228], ["Ge", 0.625, 0.625, 0.1228], ["Ge", 0.875, 0.875, 0.1228], ["Ge", 0.005, 0.9974, 0.0804], ["Ge", 0.2462, 0.2506, 0.0819], ["Ge", 0.997, 0.5, 0.0815], ["Ge", 0.2515, 0.7486, 0.0815], ["Ge", 0.498, 0.003, 0.0823], ["Ge", 0.7534, 0.2469, 0.0844], ["Ge", 0.5035, 0.501, 0.0811], ["Ge", 0.7461, 0.7493, 0.0807], ["Ge", 0.1183, 0.3706, 0.0412], ["Ge", 0.3802, 0.1346, 0.0408], ["Ge", 0.1155, 0.8532, 0.0375], ["Ge", 0.3827, 0.6336, 0.0399], ["Ge", 0.6289, 0.3651, 0.0436], ["Ge", 0.8779, 0.1277, 0.0426], ["Ge", 0.6228, 0.8821, 0.0415], ["Ge", 0.8701, 0.622, 0.0396], ["Ge", 0.973, 0.2691, 0.9993], ["Ge", 0.2382, 0.0077, 0.0093], ["Ge", 0.9672, 0.7527, 0.9942], ["Ge", 0.2483, 0.5016, 0.0075], ["Ge", 0.5239, 0.2333, 0.9985], ["Ge", 0.7447, 0.0131, 0.0049], ["Ge", 0.494, 0.7762, 0.996], ["Ge", 0.7647, 0.4734, 0.001], ["O", 0.6321, 0.706, 0.4876], ["O", 0.0817, 0.8697, 0.882], ["N", 0.5088, 0.3348, 0.9563], ["B", 0.0658, 0.3849, 0.7161], ["O", 0.99, 0.7494, 0.6021], ["B", 0.129, 0.4737, 0.8871], ["N", 0.8978, 0.0606, 0.8027], ["B", 0.6376, 0.5451, 0.6351], ["O", 0.4145, 0.9639, 0.8979], ["N", 0.4537, 0.2615, 0.7194], ["O", 0.7709, 0.227, 0.505], ["B", 0.3333, 0.571, 0.6131], ["N", 0.4504, 0.1704, 0.8736], ["B", 0.0427, 0.3434, 0.514], ["O", 0.5625, 0.5852, 0.607], ["N", 0.748, 0.4926, 0.623], ["O", 0.3386, 0.8405, 0.5716], ["B", 0.4143, 0.43, 0.5627], ["O", 0.86, 0.5325, 0.8855], ["O", 0.2793, 0.1495, 0.5453], ["B", 0.2746, 0.9454, 0.7521], ["B", 0.6545, 0.7881, 0.7152], ["B", 0.0192, 0.4684, 0.6511], ["B", 0.4637, 0.288, 0.6786], ["B", 0.7651, 0.781, 0.8265], ["O", 0.9562, 0.6451, 0.496], ["O", 0.1336, 0.2878, 0.532], ["O", 0.0419, 0.5699, 0.6309], ["B", 0.636, 0.5679, 0.7097], ["B", 0.7885, 0.9107, 0.5133], ["B", 0.6538, 0.4602, 0.769], ["O", 0.3697, 0.3403, 0.6618], ["O", 0.6634, 0.1005, 0.6417], ["B", 0.9596, 0.7652, 0.4995], ["B", 0.0995, 0.6086, 0.9493], ["O", 0.4588, 0.5437, 0.9544], ["B", 0.8166, 0.8949, 0.9485], ["B", 0.8768, 0.6379, 0.8673], ["B", 0.8405, 0.1679, 0.7925], ["N", 0.3985, 0.579, 0.8527], ["B", 0.4821, 0.066, 0.8944], ["O", 0.0062, 0.684, 0.9491], ["B", 0.5078, 0.2859, 0.8656], ["O", 0.5647, 0.274, 0.6583], ["O", 0.1329, 0.0994, 0.4996], ["B", 0.837, 0.9037, 0.8816], ["O", 0.294, 0.06, 0.7611], ["B", 0.3559, 0.3449, 0.6224], ["B", 0.7237, 0.0207, 0.6231], ["O", 0.4561, 0.7558, 0.8358], ["O", 0.8233, 0.8368, 0.9134], ["O", 0.8263, 0.0258, 0.5095], ["O", 0.501, 0.5011, 0.5473], ["O", 0.2984, 0.168, 0.8209], ["O", 0.6288, 0.4653, 0.7302], ["O", 0.0591, 0.8264, 0.4905], ["O", 0.0858, 0.4482, 0.6827], ["N", 0.9168, 0.0048, 0.8761], ["N", 0.2147, 0.7325, 0.5264], ["B", 0.4427, 0.8634, 0.5548], ["O", 0.2805, 0.8997, 0.7159], ["B", 0.3687, 0.8965, 0.6891], ["O", 0.1376, 0.5439, 0.9191], ["B", 0.673, 0.2949, 0.8189], ["N", 0.7495, 0.9997, 0.9524], ["O", 0.4921, 0.7744, 0.5325], ["O", 0.7293, 0.767, 0.789], ["O", 0.8842, 0.2349, 0.7628], ["O", 0.1662, 0.1063, 0.9789], ["B", 0.7512, 0.1167, 0.5185], ["O", 0.2509, 0.8652, 0.7808], ["O", 0.8593, 0.8158, 0.5126], ["B", 0.1812, 0.1777, 0.5251], ["O", 0.6379, 0.1283, 0.4304], ["B", 0.0635, 0.7759, 0.8577], ["B", 0.8696, 0.9933, 0.8368], ["B", 0.4159, 0.699, 0.869], ["N", 0.6639, 0.893, 0.5207], ["O", 0.3863, 0.6592, 0.7147], ["O", 0.2296, 0.5993, 0.7564], ["O", 0.0306, 0.4101, 0.8783], ["N", 0.8666, 0.8663, 0.9848], ["B", 0.5972, 0.7877, 0.5137], ["B", 0.7012, 0.6659, 0.7702], ["B", 0.5044, 0.167, 0.7416], ["O", 0.6764, 0.6638, 0.423], ["O", 0.967, 0.2808, 0.4917], ["O", 0.5841, 0.0901, 0.7267], ["B", 0.5754, 0.5769, 0.9603], ["O", 0.3366, 0.5972, 0.6517], ["O", 0.499, 0.9696, 0.5588], ["B", 0.3376, 0.2374, 0.5643], ["N", 0.6148, 0.1142, 0.984], ["O", 0.5999, 0.6898, 0.9708], ["B", 0.6648, 0.2213, 0.6475], ["B", 0.977, 0.6282, 0.6041], ["O", 0.0885, 0.0326, 0.9212], ["O", 0.4266, 0.6306, 0.7798], ["N", 0.6346, 0.8929, 0.7049], ["O", 0.4034, 0.751, 0.9042], ["N", 0.6729, 0.6746, 0.7293], ["B", 0.611, 0.6415, 0.4556], ["O", 0.1366, 0.7656, 0.8264], ["O", 0.0193, 0.4945, 0.4527], ["O", 0.5281, 0.553, 0.4539], ["B", 0.0295, 0.9739, 0.8924], ["B", 0.3608, 0.6859, 0.6767], ["B", 0.2822, 0.7364, 0.5606], ["B", 0.6269, 0.3744, 0.9453], ["B", 0.7257, 0.3136, 0.8867], ["O", 0.7727, 0.9437, 0.6046], ["O", 0.2247, 0.4552, 0.8648], ["B", 0.5575, 0.9893, 0.7059], ["N", 0.4007, 0.3487, 0.8531], ["O", 0.7468, 0.2022, 0.8141], ["O", 0.8275, 0.2934, 0.4424], ["B", 0.3628, 0.2246, 0.8488], ["O", 0.8804, 0.3833, 0.9829], ["O", 0.0906, 0.442, 0.7499], ["O", 0.3155, 0.4031, 0.974], ["O", 0.6963, 0.5579, 0.7877], ["B", 0.132, 0.1244, 0.4612], ["N", 0.8647, 0.8736, 0.4307], ["B", 0.3712, 0.333, 0.7376], ["B", 0.984, 0.2004, 0.7432], ["O", 0.7656, 0.2807, 0.6414], ["O", 0.0002, 0.1994, 0.9537], ["O", 0.0596, 0.0708, 0.4356], ["B", 0.7853, 0.5443, 0.5858], ["O", 0.392, 0.326, 0.5441], ["O", 0.6074, 0.568, 0.672], ["B", 0.4269, 0.6478, 0.8183], ["N", 0.2983, 0.3994, 0.7542], ["B", 0.1724, 0.7771, 0.4923], ["B", 0.4176, 0.8627, 0.9196], ["B", 0.5857, 0.5502, 0.5695], ["B", 0.0025, 0.5382, 0.4894], ["O", 0.932, 0.3915, 0.6414], ["N", 0.6319, 0.3121, 0.8588], ["O", 0.2902, 0.6426, 0.5852], ["O", 0.7013, 0.558, 0.5577], ["O", 0.7815, 0.6826, 0.8488], ["B", 0.3429, 0.4629, 0.8569], ["O", 0.0292, 0.4624, 0.5188], ["O", 0.6365, 0.3576, 0.7876], ["O", 0.4259, 0.8706, 0.9599], ["B", 0.9999, 0.0262, 0.7814], ["N", 0.3619, 0.4514, 0.6003], ["O", 0.8975, 0.5792, 0.5796], ["O", 0.0531, 0.9251, 0.7938], ["B", 0.6447, 0.0657, 0.9464], ["O", 0.3742, 0.8006, 0.6652], ["O", 0.4484, 0.9869, 0.6883], ["N", 0.7914, 0.8925, 0.8429], ["O", 0.3734, 0.378, 0.4272], ["O", 0.8414, 0.3285, 0.8765], ["B", 0.8138, 0.3906, 0.6364], ["O", 0.5884, 0.0692, 0.9123], ["O", 0.0378, 0.0947, 0.7512], ["O", 0.1596, 0.6066, 0.9838], ["B", 0.6047, 0.9872, 0.5409], ["B", 0.4255, 0.4277, 0.9607], ["O", 0.0193, 0.8895, 0.6581], ["O", 0.2119, 0.2104, 0.4499], ["B", 0.0065, 0.8232, 0.6309], ["B", 0.8545, 0.2665, 0.4798], ["O", 0.3416, 0.2391, 0.6038], ["O", 0.0272, 0.272, 0.7151], ["N", 0.2441, 0.7702, 0.4578], ["B", 0.3457, 0.6297, 0.7502], ["O", 0.652, 0.0985, 0.5404], ["N", 0.6666, 0.4905, 0.9583], ["B", 0.0808, 0.1119, 0.95], ["B", 0.912, 0.4248, 0.8811], ["O", 0.9859, 0.6882, 0.8651], ["B", 0.3509, 0.1272, 0.7879], ["B", 0.1484, 0.8536, 0.7999], ["O", 0.4653, 0.1581, 0.7796], ["B", 0.2048, 0.4815, 0.7543], ["O", 0.6999, 0.3037, 0.9254]]}, "definitions": "The barrier for holes is the channel's valence edge less the insulator's, and that for electrons is the insulator's conduction edge less the channel's. By our own rule, the glass's valence edge passes over one filled level for every 20 anions, which in oxides usually puts it 0.2 to 0.7 eV under the highest, and with nitrogen can put it further. Its conduction edge passes over up to as many empty levels that are spread over fewer than ten atoms.", "notes_on_the_results": {"why_null": "Most of this design's stacks have no gap, so charge can cross their interfaces and pin the line-up. The mean barriers are left null, as are those of each stack with no gap."}, "run_times": ["r²SCAN and HSE06 on the channel's crystal in our DFT code (8 atoms): 44 s on 16 vCPUs (Intel Xeon).", "melt, quench and vibrations of the glass with PET-MAD, 6 runs (137 atoms): 1,628 to 3,449 s each on 4 vCPUs (AMD EPYC, Intel Xeon).", "r²SCAN relaxation of the glass in our DFT code, 6 runs (137 atoms): 357 to 791 s each on 16 vCPUs (AMD EPYC, Intel Xeon).", "levels of the glass in our DFT code, once with HSE06 and twice with dielectric-dependent PBE0, 6 runs (137 atoms): 206 to 301 s each on 16 vCPUs (AMD EPYC).", "melt and quench of the insulator on the channel with PET-MAD, 10 runs (268 atoms): 1,277 to 1,952 s each on 16 vCPUs (AMD EPYC).", "r²SCAN relaxation of the stack in our DFT code, 10 runs (268 atoms): 380 to 915 s each on 16 vCPUs (AMD EPYC, Intel Xeon)."]}